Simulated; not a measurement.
{"formula": "HfFeIrAl", "space_group": "F-43m", "property": "refractive index and optical absorption", "method": {"name": "r²SCAN by independent particles, moved to HSE06's gap, without excitons, local fields, phonons or spin–orbit coupling", "program": "dft"}, "notes": ["The onsets share the error of HSE06's gap. In our tests on eight compounds of Cr, Fe, Co or Ni without moments, HSE06's gap was always wider than the measured one, by 0.5 to 2.3 eV, about as much as it lay above plain r²SCAN's.", "The remaining notes are on the crystal's structure and ground state.", "r²SCAN puts the magnetic metals Cr, Fe and Co too low in energy beside many of their compounds, so one that has been made can seem unstable, most of all where that element is among its competing phases.", "In an intermetallic compound, boride, carbide or silicide of a transition metal, the gap in r²SCAN can be too wide as well as too narrow."], "caution": "Some of these results are doubtful; see the notes after them.", "values": {"refractive_index_at_long_wavelengths": 4.48, "electronic_permittivity": 20.0, "refractive_index_at_589_nm": 5.86, "abbe_number": null, "onset_of_direct_absorption_at_1_per_μm_eV": 1.53, "onset_above_band_gap_eV": 0.02, "onset_of_direct_absorption_at_10_per_μm_eV": 1.79, "direct_absorption_at_589_nm_per_μm": 28, "efficiency_of_an_ideal_solar_cell_0.5_μm_thick_by_direct_absorption_percent": 31.0}, "structure": {"cell": {"a": 6.146}, "sites": [["Hf", "4a", 0, 0, 0], ["Fe", "4c", 0.25, 0.25, 0.25], ["Ir", "4d", 0.75, 0.75, 0.75], ["Al", "4b", 0.5, 0.5, 0.5]], "relaxed_in": "r²SCAN", "starting_structure": "a calculated one from the Open Quantum Materials Database"}, "ground_state": {"method": "r²SCAN", "program": "dft", "energy_above_hull_meV_per_atom": 50, "magnetic_order": "none"}, "notes_on_the_results": {"notes": ["The shift to HSE06's gap, of 0.98 eV, is probably set by d or f levels. It would then be false for the other transitions, and this spectrum far from the real one.", "Every transition is moved up by 0.98 eV, which makes the least direct gap 1.53 eV, as in HSE06. The band gap in HSE06 is 1.51 eV, and without phonons nothing is absorbed between the two.", "The transition across r²SCAN's least direct gap, at Γ, is allowed: its Kane energy 2|p|²/m is 1.95 eV, as a mean over polarisations. Several states lie at each end, and the Kane energy is summed over those at one end.", "Up to 9 eV, the mean ε₂, smoothed, has peaks of 28 at 2.6 eV and 18 at 5.7 eV.", "Light of 589 nm lies above the direct gap, so the index there is the real part of a complex one, which we haven't tested and which can change fast with the wavelength. The index doesn't rise from 656 nm to 486, where it is 5.82 and 5.41, so it has no Abbe number.", "Sunlight (AM1.5G) offers 28.6 mA/cm² above the band gap of 1.51 eV, of which a film 500 nm thick on a mirror, with no reflection at its front, absorbs 27.7. With only the radiative loss of a perfect absorber with that gap, a film's efficiency would be 31.0%. That is as uncertain as the absorption near the edge.", "The shift exceeds the gap that it corrects, so the strength of the absorption near the edge is uncertain.", "Spin–orbit coupling, which is left out, narrows the least direct gap by 0.10 eV, and may move the onsets by as much."], "on_the_method": {"known_error": "In our test on pyrite, in which so large a shift was set by d levels, this method put the edge of absorption over 1 eV too high."}}, "run_times": {"this_property": ["HSE06 single point with band energies (4 atoms, 6×6×6 k-mesh, bands at 1 k-point): 17 s on 16 vCPUs (AMD EPYC).", "r²SCAN single point with independent-particle optics, 2 runs (4 atoms, 8×8×8 k-mesh): 6 s (1 k-point for the optics, 22 empty bands) and 25 s (29 empty bands) on 4 vCPUs (AMD EPYC).", "Together these used 6.6 vCPU-minutes."]}}